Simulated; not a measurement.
{"material": "amorphous Hf₇₉Al₁₃Zr₈ oxynitride with 29% N", "family": "amorphous high-κ oxides", "design": {"base": "Hf", "second": "Zr", "second_percent": 8, "third": "Al", "third_percent": 13, "fourth": null, "fourth_percent": 0, "nitrogen": 29}, "nominal_atomic_percent": {"Al": 4.83, "Hf": 29.37, "N": 18.22, "O": 44.61, "Zr": 2.97}, "method": "The learned potential PET-MAD-S 1.6 cooled 6 melts of about 102 atoms (starting temperature 4000 to 4500 K) at 88 to 290 K/ps, with its pressure corrected to DFT's, to 45% of their starting temperature, and then to 300 K in a few ps. r²SCAN+rVV10 then relaxed each glass's atoms and volume at 0 K. Springs kept the hot anions from pairing. So fast a quench leaves more disorder than a real glass has, and the composition may really crystallise or unmix. VASP then calculated the cells in r²SCAN+rVV10 at one k-point, without spin. A cell counts as relaxed if no force is over 0.15 eV/Å. A learned potential proposes how the ions follow a strain or a field, and directions in which it slides are pinned. That can leave one cell's modulus a fifth too high. The moduli are Voigt's averages, an upper bound. Neighbours are counted within 1.32 times the cation's usual distance to its three nearest anions, and their means are over the cations. The mean bond length averages each kind of bond's median. The formation energy is from the elements' crystals and molecules, whose runs had their own cutoff and k-meshes, with no correction. The electrons' responses are plain r²SCAN's. The spectrum is of independent electrons on a finer mesh, with the empty bands raised by HSE06's shift. Tauc's line is fitted where α is 30,000 to 200,000 per cm, and no gap is given where it ends well below the cells' lowest transitions. The index is at 633 nm, from ε∞ in a finite field, with that spectrum's dispersion.", "check_against_measurements": {"summary": "Against measurements on dense films and bulk glasses of oxides and oxynitrides, this method's mean error, and its root-mean-square error in a change, were: density 1% low and 5% (45 cases); Young's modulus 18% low and 21% (29 cases); index 1% high and 3% (34 cases); dielectric constant κ 3% low and 37% (76 cases); Tauc gap 13% low and 23% (31 cases, and 1 with no value). Over amorphous materials of all sorts, they were 1% high and 2% for 50 bond lengths, and 1% high and 13% for 53 coordination numbers. No formation energy or thermal conductivity was compared.", "properties": {"density": {"bar": "met", "least_change_taken_as_resolved": "12%"}, "Young's modulus": {"bar": "missed, with an error in a change of 21% (23% among films), against a bar of 11% and 64% for predicting no change", "least_change_taken_as_resolved": "26%"}, "refractive index": {"bar": "missed, with an error in a change of 4.1% among films, against a bar of 3.5% and 19% for predicting no change", "least_change_taken_as_resolved": "7%"}, "dielectric constant κ": {"bar": "missed, with an error in a change of 37% (45% among films), against a bar of 15% and 90% for predicting no change", "least_change_taken_as_resolved": "57%"}, "Tauc gap": {"bar": "missed, with an error in a change of 23%, against a bar of 9% and 39% for predicting no change", "least_change_taken_as_resolved": "26%"}, "mean bond length": {"bar": "missed, with an error in a change of 2.7% among films, against a bar of 2% and 22% for predicting no change", "least_change_taken_as_resolved": "4%"}, "mean coordination number": {"bar": "missed, with an error in a change of 13% (15% among films), against a bar of 10% and 69% for predicting no change", "least_change_taken_as_resolved": "17%"}}}, "density_g_per_cm3": {"mean": 8.901, "standard_error": 0.083, "cells": 6}, "youngs_modulus_gpa": {"mean": 170.932, "standard_error": 3.393, "cells": 6}, "refractive_index": {"mean": 2.3, "standard_error": 0.014, "cells": 4}, "static_dielectric_constant": {"mean": 22.385, "standard_error": 1.479, "cells": 4}, "tauc_gap_ev": {"mean": 3.668, "standard_error": 0.044, "cells": 4}, "mean_coordination": {"mean": 5.89, "standard_error": 0.059, "cells": 6}, "mean_bond_length_angstrom": {"mean": 2.1, "standard_error": 0.004, "cells": 6}, "formation_energy_ev_per_atom": {"mean": -3.047, "standard_error": 0.007, "cells": 6}, "reuss_lower_bound_on_youngs_modulus_gpa": 155.992, "neighbours": {"Al": {"N": {"number": 1.0, "median_distance_angstrom": 1.862}, "O": {"number": 3.467, "median_distance_angstrom": 1.828}}, "Hf": {"N": {"number": 2.033, "median_distance_angstrom": 2.134}, "O": {"number": 4.056, "median_distance_angstrom": 2.124}}, "N": {"Al": {"number": 0.268, "median_distance_angstrom": 1.862}, "Hf": {"number": 3.268, "median_distance_angstrom": 2.134}, "Zr": {"number": 0.321, "median_distance_angstrom": 2.15}}, "O": {"Al": {"number": 0.381, "median_distance_angstrom": 1.828}, "Hf": {"number": 2.674, "median_distance_angstrom": 2.124}, "Zr": {"number": 0.282, "median_distance_angstrom": 2.149}}, "Zr": {"N": {"number": 2.0, "median_distance_angstrom": 2.15}, "O": {"number": 4.278, "median_distance_angstrom": 2.149}}}, "spectrum": {"note": "Near and below the gap it includes the defect states that so fast a quench leaves.", "photon_energy_ev": [2.7, 3.2, 3.7, 4.2, 4.7, 5.2, 5.7, 6.2, 6.7], "epsilon_2": [0.0, 0.0, 0.034, 0.438, 1.48, 2.559, 3.633, 4.451, 4.987]}, "notes_on_the_results": {"remarks": ["1 of the 6 melts showed Bragg peaks at first, and ended amorphous only when cooled again, faster.", "HSE06's highest filled and lowest empty levels at Γ, which may be a defect's, lie 3.76, 3.62, 3.82, 3.41 eV apart in the cells. It puts the six levels on each side of the gap 0.85 eV further apart, on average, than r²SCAN does.", "Tauc's line is fitted to the cells' mean r²SCAN spectrum of independent electrons, raised by that much, where α is 30,000 to 200,000 cm⁻¹. α first reaches 10,000 cm⁻¹ at 3.90 eV and 100,000 cm⁻¹ at 4.60 eV.", "The cells' own indices are 2.273, 2.284, 2.337, 2.307, and those cells' mean density is 8.953 g/cm³."]}, "run_times": ["melt and quench on the learned potential PET-MAD-S 1.6 (with VASP's single points, to correct its pressure), 6 runs (97 to 105 atoms): 6,064 to 9,995 s each on 4 vCPUs (AMD EPYC).", "r²SCAN+rVV10 relaxation in VASP, 6 runs (97 to 105 atoms): 287 to 5,844 s each on 16 vCPUs (AMD EPYC, Intel Xeon).", "r²SCAN response to a field in VASP, 4 runs (102 to 105 atoms): 1,076 to 2,363 s each on 16 vCPUs (AMD EPYC, Intel Xeon).", "r²SCAN+rVV10 force constants in VASP, 4 runs (102 to 105 atoms): 569 to 1,011 s each on 16 vCPUs (AMD EPYC, Intel Xeon).", "r²SCAN+rVV10 elastic constants in VASP, 6 runs (97 to 105 atoms): 677 to 1,473 s each on 16 vCPUs (AMD EPYC, Intel Xeon).", "HSE06 levels in VASP, 4 runs (102 to 105 atoms): 155 to 333 s each on 16 vCPUs (AMD EPYC).", "r²SCAN optical spectrum in VASP, 4 runs (102 to 105 atoms): 485 to 986 s each on 16 vCPUs (AMD EPYC, Intel Xeon)."]}